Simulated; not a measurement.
{"material": "amorphous Si₆₁H₃₄C₅ at 2.059 g/cm³", "family": "covalent amorphous films", "design": {"base": "Si", "second": "H", "second_percent": 34, "third": "C", "third_percent": 5, "fourth": null, "fourth_percent": 0, "packing": 95}, "nominal_atomic_percent": {"C": 5.0, "H": 34.0, "Si": 61.0}, "method": "One cell of this glass, which learned potentials quenched from the melt and DFT then relaxed. One cell's values scatter about the glass's. Springs hindered gas molecules from forming while it was hot, and where there is Si they also hinder any O from bonding to C or H. The density is an input. So fast a quench leaves far more dangling bonds than a real film has, and the composition may really crystallise or unmix. VASP then calculated the cells in r²SCAN+rVV10 at one k-point, without spin. A cell counts as relaxed if no force is over 0.15 eV/Å. A learned potential proposes how the ions follow a strain or a field, and directions in which it slides are pinned. That can leave one cell's modulus a fifth too high. The moduli are Voigt's averages, an upper bound. Neighbours are counted within 0.4 Å of the sum of their covalent radii but not across four-membered rings, and their means are over the atoms other than hydrogen. The mean bond length averages each kind of bond's median, and leaves out bonds to hydrogen. The formation energy is from the elements' crystals and molecules, whose runs had their own cutoff and k-meshes, with no correction. The electrons' responses are plain r²SCAN's. The spectrum is of independent electrons on a finer mesh, with the empty bands raised by HSE06's shift. The index is at 633 nm, from ε∞ in a finite field, with that spectrum's dispersion. A defect's absorption can pull a cell's index below √ε∞.", "check_against_measurements": {"summary": "Against measurements on deposited films, at their measured densities, this method's mean error, and its root-mean-square error in a change, were: Young's modulus 15% high and 31% (9 cases, and 4 with no value); index 31% high and 76% (10 cases, and 7 with no value); dielectric constant κ 4% low and 23% (13 cases, and 1 with no value). Over amorphous materials of all sorts, they were 1% high and 2% for 50 bond lengths, and 1% high and 13% for 53 coordination numbers. The index did no better than predicting no change. No formation energy or thermal conductivity was compared.", "properties": {"Young's modulus": {"bar": "missed, with an error in a change of 31%, against a bar of 22% and 143% for predicting no change", "least_change_taken_as_resolved": "37%"}, "dielectric constant κ": {"bar": "missed, with an error in a change of 23%, against a bar of 15% and 40% for predicting no change", "least_change_taken_as_resolved": "27%"}, "mean bond length": {"bar": "missed, with an error in a change of 2.7% among films, against a bar of 2% and 22% for predicting no change", "least_change_taken_as_resolved": "4%"}, "mean coordination number": {"bar": "missed, with an error in a change of 13% (15% among films), against a bar of 10% and 69% for predicting no change", "least_change_taken_as_resolved": "17%"}}, "failed": {"refractive index": "an error in a change of 76%, against a bar of 3.5% and 18% for predicting no change"}}, "caution": "Some of these results are doubtful; see the notes after them.", "atoms_in_the_cell": {"C": 7, "H": 44, "Si": 79}, "density_g_per_cm3": 2.059, "youngs_modulus_gpa": 84.066, "mean_coordination": 3.977, "mean_bond_length_angstrom": 2.336, "formation_energy_ev_per_atom": 0.133, "pressure_gpa": 2.471, "bulk_modulus_gpa": 56.475, "shear_modulus_gpa": 33.575, "failures": [], "structure_from_the_learned_potential": {"cubic_cell_side_angstrom": 12.37, "positions_angstrom": {"C": [[5.27, 11.553, 10.743], [6.754, 3.908, 9.793], [6.33, 7.841, 11.313], [7.984, 7.186, 4.123], [7.649, 7.171, 11.006], [6.572, 7.291, 7.812], [8.411, 10.025, 6.571]], "H": [[7.525, 10.024, 9.602], [6.375, 0.706, 8.55], [8.819, 2.916, 11.041], [6.745, 2.864, 10.09], [8.34, 5.223, 6.858], [5.495, 8.065, 1.875], [7.612, 4.096, 9.15], [7.947, 10.808, 7.167], [5.847, 8.247, 4.616], [8.58, 9.147, 7.188], [5.688, 0.155, 10.987], [9.633, 5.003, 10.279], [7.994, 6.573, 11.848], [6.112, 10.431, 1.513], [4.187, 11.601, 10.817], [5.755, 9.888, 7.979], [6.819, 6.251, 8.003], [9.36, 10.378, 6.175], [7.379, 0.896, 9.931], [8.894, 6.711, 3.76], [8.201, 8.214, 4.401], [6.264, 4.36, 7.001], [5.19, 6.247, 5.84], [7.122, 7.933, 8.493], [3.361, 9.645, 7.614], [4.758, 5.881, 9.425], [7.749, 9.761, 5.751], [5.548, 11.286, 9.729], [6.828, 7.545, 6.787], [5.994, 8.441, 10.471], [5.551, 7.105, 11.522], [5.843, 4.158, 9.263], [6.411, 8.494, 12.183], [4.372, 9.197, 9.646], [6.824, 4.53, 10.681], [7.579, 6.513, 10.146], [5.66, 10.802, 11.426], [7.612, 6.648, 4.993], [7.233, 7.193, 3.338], [6.523, 6.116, 1.234], [5.504, 7.433, 7.963], [8.436, 7.899, 10.799], [9.328, 6.483, 8.748], [3.767, 5.703, 0.225]], "Si": [[8.574, 0.565, 0.137], [4.647, 10.083, 7.022], [7.102, 4.752, 1.382], [10.277, 7.042, 1.04], [2.481, 3.779, 8.37], [9.835, 3.958, 11.315], [2.365, 1.197, 0.542], [8.811, 0.581, 10.102], [8.834, 10.601, 10.006], [0.715, 8.56, 0.393], [1.937, 2.465, 4.85], [10.649, 9.336, 9.349], [0.703, 9.46, 5.823], [7.785, 0.199, 4.611], [7.233, 4.174, 3.617], [4.577, 12.248, 6.238], [0.819, 1.078, 7.554], [0.738, 5.923, 5.716], [0.37, 3.999, 2.268], [1.083, 5.884, 3.39], [10.547, 7.248, 8.382], [2.095, 2.494, 2.52], [3.552, 1.97, 9.411], [2.151, 7.648, 6.383], [12.218, 10.222, 7.893], [12.012, 6.732, 11.819], [12.201, 10.252, 1.847], [12.167, 2.37, 5.794], [1.661, 0.632, 9.645], [5.239, 1.363, 7.881], [0.24, 4.102, 9.039], [2.979, 9.044, 10.116], [2.025, 7.363, 8.803], [1.858, 10.753, 2.848], [10.199, 9.898, 3.037], [4.007, 7.957, 1.912], [9.711, 1.486, 8.066], [12.362, 6.416, 9.506], [10.272, 1.062, 1.622], [4.064, 3.744, 2.564], [11.233, 12.228, 7.271], [5.488, 3.142, 0.737], [3.169, 11.391, 1.073], [10.953, 6.797, 6.099], [9.664, 4.916, 6.262], [11.444, 11.769, 0.159], [11.342, 8.514, 4.522], [10.966, 3.431, 7.512], [0.435, 1.095, 11.569], [0.693, 4.786, 0.114], [8.278, 1.87, 6.164], [11.403, 0.286, 5.017], [10.504, 3.273, 2.509], [2.485, 4.354, 6.104], [12.031, 3.242, 11.116], [5.372, 2.998, 4.337], [6.517, 1.116, 1.116], [1.472, 10.701, 9.547], [4.964, 9.411, 4.846], [8.825, 8.909, 1.423], [5.341, 11.65, 1.922], [9.229, 3.44, 4.545], [2.965, 8.93, 3.759], [9.76, 12.117, 3.493], [9.201, 10.675, 12.313], [5.709, 11.546, 4.265], [12.169, 9.97, 11.04], [3.75, 2.718, 11.641], [2.429, 0.528, 5.988], [3.409, 5.992, 3.05], [3.303, 5.602, 9.52], [1.06, 11.541, 4.814], [3.781, 6.203, 5.373], [12.09, 7.525, 2.509], [9.413, 4.811, 1.055], [7.059, 1.849, 3.203], [6.178, 2.964, 6.518], [2.884, 4.891, 11.707], [2.957, 9.125, 0.126]]}}, "structure_relaxed_by_dft": {"cubic_cell_side_angstrom": 12.37, "positions_angstrom": {"C": [[5.28, 11.573, 10.718], [6.812, 3.911, 9.744], [6.292, 7.82, 11.277], [7.928, 7.235, 4.1], [7.638, 7.176, 11.013], [6.582, 7.298, 7.829], [8.383, 9.978, 6.571]], "H": [[7.45, 10.018, 9.613], [6.412, 0.713, 8.525], [8.895, 2.878, 11.031], [6.809, 2.863, 10.042], [8.331, 5.229, 6.805], [5.494, 8.133, 1.944], [7.665, 4.102, 9.088], [8.054, 10.809, 7.199], [5.666, 8.191, 4.705], [8.638, 9.12, 7.193], [5.688, 0.174, 10.997], [9.655, 5.019, 10.308], [7.975, 6.598, 11.877], [6.178, 10.439, 1.503], [4.191, 11.612, 10.772], [5.636, 9.864, 7.988], [6.842, 6.255, 8.01], [9.258, 10.278, 5.994], [7.352, 0.946, 9.904], [8.832, 6.751, 3.721], [8.164, 8.255, 4.401], [6.298, 4.369, 6.921], [5.24, 6.146, 5.863], [7.177, 7.943, 8.474], [3.217, 9.841, 7.707], [4.778, 5.833, 9.408], [7.573, 9.7, 5.897], [5.578, 11.336, 9.699], [6.773, 7.549, 6.788], [5.953, 8.388, 10.409], [5.528, 7.067, 11.497], [5.889, 4.15, 9.222], [6.338, 8.503, 12.131], [4.276, 9.351, 9.705], [6.89, 4.533, 10.636], [7.608, 6.503, 10.158], [5.658, 10.802, 11.393], [7.555, 6.675, 4.959], [7.17, 7.257, 3.318], [6.492, 6.102, 1.239], [5.525, 7.447, 8.045], [8.414, 7.922, 10.811], [9.35, 6.356, 8.725], [3.847, 5.683, 0.24]], "Si": [[8.58, 0.532, 0.091], [4.517, 10.121, 7.05], [7.097, 4.748, 1.375], [10.307, 7.001, 1.04], [2.483, 3.779, 8.365], [9.863, 3.959, 11.329], [2.456, 1.2, 0.503], [8.781, 0.586, 10.053], [8.767, 10.596, 9.986], [0.714, 8.58, 0.582], [1.947, 2.484, 4.804], [10.57, 9.281, 9.36], [0.786, 9.418, 5.829], [7.778, 0.167, 4.623], [7.222, 4.128, 3.602], [4.58, 12.27, 6.225], [0.774, 1.032, 7.528], [0.753, 5.925, 5.751], [0.4, 3.982, 2.253], [1.131, 5.837, 3.43], [10.513, 7.21, 8.366], [2.119, 2.469, 2.472], [3.563, 1.952, 9.377], [2.201, 7.629, 6.434], [12.195, 10.153, 7.946], [12.033, 6.801, 11.816], [12.238, 10.437, 1.833], [12.181, 2.38, 5.765], [1.666, 0.597, 9.618], [5.271, 1.377, 7.857], [0.246, 4.143, 9.023], [2.919, 9.054, 10.202], [2.052, 7.369, 8.833], [1.915, 10.846, 2.814], [10.294, 9.935, 3.034], [4.014, 7.952, 1.957], [9.742, 1.469, 8.04], [0.001, 6.459, 9.505], [10.178, 1.088, 1.65], [4.082, 3.728, 2.562], [11.218, 12.147, 7.29], [5.517, 3.132, 0.715], [3.224, 11.4, 1.033], [10.955, 6.796, 6.085], [9.663, 4.915, 6.223], [11.494, 11.988, 0.228], [11.404, 8.514, 4.519], [10.987, 3.449, 7.49], [0.525, 1.176, 11.563], [0.74, 4.865, 0.13], [8.285, 1.853, 6.152], [11.429, 0.271, 5.045], [10.517, 3.286, 2.501], [2.485, 4.356, 6.097], [12.083, 3.313, 11.124], [5.385, 2.853, 4.279], [6.513, 1.083, 1.076], [1.325, 10.672, 9.714], [4.825, 9.403, 4.871], [8.915, 8.913, 1.422], [5.365, 11.626, 1.926], [9.234, 3.418, 4.534], [2.837, 8.937, 3.725], [9.765, 12.109, 3.534], [9.24, 10.617, 12.276], [5.701, 11.495, 4.271], [11.939, 9.937, 11.23], [3.793, 2.728, 11.601], [2.435, 0.57, 5.972], [3.454, 5.962, 3.069], [3.32, 5.589, 9.533], [1.088, 11.527, 4.827], [3.829, 6.187, 5.407], [12.113, 7.434, 2.536], [9.403, 4.808, 1.062], [7.129, 1.807, 3.146], [6.189, 2.966, 6.462], [2.93, 4.9, 11.726], [2.949, 9.109, 0.195]]}}, "notes_on_the_results": {"known_limit": "A later test found that the cells of amorphous Si₆₁H₃₄C₅ at 2.059 g/cm³ (a packing of 95) have partly unmixed. On average, Si is 96% of the atoms in a cell's richer half and 38% in the other, where a random mix would give about 68% and 54%. The means over the cells may therefore depend on their size, and needn't be a uniform film's. "}, "run_times": ["melt and quenches on learned NEPs in LAMMPS, and an anneal on PET-MAD-S 1.6, 6 runs (129 to 130 atoms): 3,305 to 3,348 s each on 4 vCPUs (Intel Xeon).", "r²SCAN+rVV10 relaxation in VASP, 6 runs (129 to 130 atoms): 515 to 1,838 s each on 16 vCPUs (AMD EPYC, Intel Xeon).", "r²SCAN response to a field in VASP, 4 runs (129 to 130 atoms): 1,172 to 4,075 s each on 16 vCPUs (AMD EPYC, Intel Xeon).", "r²SCAN+rVV10 force constants in VASP, 4 runs (129 to 130 atoms): 828 to 1,260 s each on 16 vCPUs (AMD EPYC).", "r²SCAN+rVV10 elastic constants in VASP, 6 runs (129 to 130 atoms): 975 to 1,448 s each on 16 vCPUs (AMD EPYC, Intel Xeon).", "HSE06 levels in VASP, 4 runs (129 to 130 atoms): 92 to 150 s each on 16 vCPUs (AMD EPYC, Intel Xeon).", "r²SCAN optical spectrum in VASP, 4 runs (129 to 130 atoms): 490 to 722 s each on 16 vCPUs (AMD EPYC)."]}